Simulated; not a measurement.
{"formula": "Rb3Ag2HgCl9", "space_group": "P-3m1", "property": "optical response and colour of a metal", "method": {"name": "r²SCAN+rVV10", "program": "dft", "known_error": "In our tests on 21 metals, its reflectance near 633 nm missed the measured one by 4 percentage points in the median, but by 19 to 28 in copper, TiN and AuAl₂, and in an earlier test by 38 in VN."}, "notes": ["The spectrum is that of independent particles, without local fields or spin–orbit coupling. The free electrons' damping isn't calculated, but taken as 0.1 eV. The transitions between bands are smeared by 0.1 eV, and their lifetimes, which would smooth peaks and dips, are left out.", "A reflectance is a flat surface's at normal incidence, and the colour is that of its mirror reflection in daylight. They and ε are means over polarisations. The film is free-standing and has that mean ε, and the sunlight is AM1.5G. The sphere is far smaller than the wavelength, and a value for a range is a mean over photon energy. The dip is the lowest clear local minimum from 390 to 750 nm, and its place is only rough.", "The lowest plasmon is taken as the first energy at which ε₁ rises through zero with an ε₂ under 2, or under 5 if that zero is sharp. The strongest peak of energy loss can lie far higher.", "The remaining notes are on the crystal's structure and ground state.", "By the formula's charges, there are holes on its Ag, its Hg or its anions, which r²SCAN+rVV10 may spread too far. So the real crystal may have moments or a gap, as most other salts with such holes do in our calculations."], "values": {"unscreened_plasma_energy_of_free_electrons_eV": 2.23, "least_unscreened_plasma_energy_over_polarisations_eV": 2.18, "polarisation_of_plasmon_and_onset": "none, as they are those of the mean ε", "lowest_plasmon_eV": 1.84, "interband_onset_eV": null, "width_of_clear_window_above_plasmon_eV": 1.59, "reflectance_percent": {"450 nm": 4, "550 nm": 2, "633 nm": 5, "650 nm": 9}, "permittivity_at_633_nm": {"ε1": 0.51, "ε2": 0.56}, "dip_in_reflectance": {"wavelength_nm": 590, "reflectance_percent": 1}, "interband_ε2": {"0.5 eV": 20, "0.75 eV": 7.6, "1 eV": 2.5, "1.25 eV": 0.98, "1.5 eV": 1.0, "2 eV": 0.46, "3 eV": 0.29, "5 eV": 0.32}, "colour_CIELAB": {"L*": 18, "a*": 9, "b*": -8, "C*": 12}, "sunlight_absorbed_by_an_opaque_piece_percent": 65, "daylight_through_a_10_nm_film_percent": 94, "width_of_hyperbolic_range_eV": 0.0, "absorption_of_a_small_sphere_in_water_um2_per_um3": {"400 to 700 nm": 5.6, "700 to 1350 nm": 36}, "mean_interband_ε2_from_800_to_2500_nm": 4.9}, "structure": {"cell": {"a": 7.226, "c": 8.854}, "sites": [["Rb", "1a", 0, 0, 0], ["Rb", "2d", "1/3", "2/3", 0.3318], ["Ag", "2d", "1/3", "2/3", 0.8396], ["Hg", "1b", 0, 0, 0.5], ["Cl", "3e", 0.5, 0, 0], ["Cl", "6i", 0.1686, 0.8314, 0.6705]], "relaxed_in": "r²SCAN+rVV10", "starting_structure": "a calculated one from the Alexandria database"}, "ground_state": {"method": "r²SCAN+rVV10", "program": "dft", "energy_above_hull_meV_per_atom": 20, "magnetic_order": "none"}, "notes_on_the_results": {"notes": ["The free electrons' plasma energy is 2.23 eV (2.3 across c and 2.2 along c). With the transitions between bands, the lowest plasmon lies at 1.84 eV, where the mean ε₁ rises through zero and ε₂, with the free electrons' part, is 0.80. By axis, the lowest plasmons are: 1.84 eV across c and 1.83 eV along c.", "Up to 8 eV, the mean ε₂ of the transitions between bands has local peaks of 1.2 at 1.6 eV, 0.63 at 2.4 eV, 2.4 at 4.0 eV and 1.7 at 6.8 eV. It is already over 1 at 0.3 eV, the lowest energy that is looked at, so no onset is given. But it falls under 1 higher up. Counting only energies below 5 eV, it stays there longest from 1.74 eV, and that stretch ends at 3.43 eV. It stays under 1 from the plasmon up to 3.43 eV, which is a clear window of 1.59 eV.", "Between 0.5 and 5 eV, a small sphere of it in water absorbs with its most prominent peak at 1.27 eV, where its cross-section for each volume is 122 μm² per μm³ and ε is −3.4 + 0.91i. The sphere's plasmon needs ε₁ near −3.5 and a small ε₂.", "The remaining notes are on the crystal's structure and ground state.", "The ground state's Fermi level lies about 0.6 eV below a gap of about 1.1 eV, with 2 holes between them for every 15 atoms."]}, "run_times": {"this_property": ["r²SCAN+rVV10 single point with independent-particle optics (15 atoms, 144 k-points, 185 bands, k·p interpolation between the k-points): 39 s on 16 vCPUs (Intel Xeon)."]}}